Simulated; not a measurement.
{"formula": "Ca2CoSbO6", "space_group": "P2_1/c", "property": "magnetic ground state among collinear orders", "method": {"name": "r²SCAN+U (U = 2.3 eV on Co)", "program": "dft", "known_error": "On oxides and halides with a U in our tests, it told rightly whether a magnet has a net moment or is an antiferromagnet in 158 of 184, missed measured ordered moments by 0.3 μB on average, and gave an order to 10 of 11 that really have none. Its competing phases and elements may have used one too. Put on one zero, their energies agreed within 0.13 meV per atom in nine of ten, but about one magnetic run in fifty ended in another state."}, "notes": ["The moments are spins alone, and a site's is that within a sphere whose radius is about 0.4 of its atom's shortest bond.", "A label such as O1 counts that element's sites, in the structure's order.", "The values with spin–orbit coupling rest on a further run, with no atom moved and the spins started along c. All the others leave it out.", "In our tests on oxides, the gap in r²SCAN with a U missed measured ones by 0.5 eV on average, and was about as often too wide as too narrow."], "caution": "Some of these results are doubtful; see the notes after them.", "structure": {"cell": {"a": 5.37, "b": 5.547, "c": 9.397, "beta": 124.2}, "sites": [["Ca", "4e", 0.235, 0.0523, 0.749], ["Co", "2a", 0, 0, 0], ["Sb", "2d", 0.5, 0, 0.5], ["O", "4e", 0.1583, 0.2009, 0.4518], ["O", "4e", 0.2465, 0.7035, 0.4534], ["O", "4e", 0.3462, 0.0274, 0.2544]], "relaxed_in": "r²SCAN+U (U = 2.3 eV on Co)", "starting_structure": "a calculated one from the Alexandria database"}, "values": {"magnetic_order": "antiferromagnetic", "kind_of_order_is_decided_in_this_method": false, "net_moment_μB_per_formula_unit": 0.0, "site_moments_μB": {"Co": [3.03, -3.03], "O1": [0.06, -0.06], "O2": [0.14, -0.14], "O3": [0.08, -0.08]}, "with_spin_orbit": {"sizes_of_spin_moments_μB": {"Co": 3.03}}, "without_it_on_the_same_k_points": {"sizes_of_spin_moments_μB": {"Co": 3.03}}, "list_of_orders": [{"order": "the ground state's order (spins opposed in all of the Co–Co pairs at 5.37 Å, half at 5.46 Å, half at 5.50 Å and all at 5.55 Å)", "energy_meV_per_magnetic_atom": -19.6}, {"order": "spins opposed in none of the Co–Co pairs at 5.37 Å, half at 5.46 Å, half at 5.50 Å and all at 5.55 Å", "energy_meV_per_magnetic_atom": -16.1}, {"order": "spins opposed in none of the Co–Co pairs at 5.37 Å, all at 5.46 Å, all at 5.50 Å and none at 5.55 Å", "energy_meV_per_magnetic_atom": -12.7}, {"order": "spins opposed in all of the Co–Co pairs at 5.37 Å, none at 5.46 Å, all at 5.50 Å and none at 5.55 Å", "energy_meV_per_magnetic_atom": -11.6}, {"order": "parallel spins", "energy_meV_per_magnetic_atom": 0}]}, "ground_state": {"method": "r²SCAN+U", "program": "dft", "energy_above_hull_meV_per_atom": 39}, "notes_on_the_results": {"notes": ["By their coarse meshes of k-points, the list's energies can be several meV off.", "Spins are opposed in all of the Co–Co pairs at 5.37 Å and in half at 5.46 Å. The spins form alternating (1 1 −1) layers, 3.9 Å apart.", "This is the lowest state found from nine collinear starts. The list's distances and energies, per Co, are from rougher runs with fewer k-points, on the structure relaxed from parallel spins. With the full k-points, and relaxed only where that promised a gain, this state lies 19.6 meV per Co below parallel spins. Relaxing this order promised next to no gain, so its structure is the one to which the parallel start relaxed. The list leaves out further states, from −9.8 up.", "The electrons with a U may settle in several states, and this is the lowest that a search found in this cell."]}}